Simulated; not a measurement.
{"formula": "Pb2SiSe4", "space_group": "P2_1/c", "property": "orbital make-up of the electronic states", "method": {"name": "r²SCAN+rVV10, with Löwdin's projections of the states", "program": "our DFT code", "known_error": "In our tests on 61 crystals, our DFT code and VASP agreed within 0.05 eV on a centre and 1 point on a share nine times in ten, but another choice of orbitals often changes a share by 10 to 60% of itself, and typically moves a centre by 0.1 eV, or by 0.3 for an early metal's d and 0.7 for a metal's p."}, "notes": ["Our DFT code projects the states on free atoms' orbitals, made orthogonal by Löwdin's method, and our own script averages over energy, so counts and shares are approximate.", "A shell's centre is the mean energy of the middle 80% of its filled states, over all its element's atoms, and its marks are the means around their 10% and 90% points. Its count includes its share of the bonds, so a formally empty shell has one too.", "Energies are from the valence-band top, and states are counted down to −17 eV. A shell may have gaps between its marks, so its centre is a mean and needn't be a level. Weight in a distant band can pull a mark far out, and the centre too.", "The shares of the highest filled and the lowest empty state are means over any states that are degenerate with them. Those within 0.3 eV can differ, since a flatter band nearby can outweigh that state.", "The rest of the states lies in shells that aren't named, such as most elements' outer s, or in no orbital, as between the atoms.", "These states are calculated without spin–orbit coupling, which would split Pb 6p and Se 4p.", "The remaining notes are on the crystal's structure and ground state.", "Without spin–orbit coupling, the gap in r²SCAN+rVV10 of a compound of Pb, Bi or Po can be far wider than the real one, as it is in PbTe and Bi₂Te₃.", "With spin–orbit coupling a gap in r²SCAN+rVV10 is usually too narrow, so it needn't be nearer the real one than the gap without."], "caution": "The crystal's structure or ground state is in some doubt; see the notes after the results.", "values": {"filled_shells": {"Pb 6s": {"electrons_per_atom": 1.9, "centre_eV": -7.01, "lower_mark_eV": -8.5, "upper_mark_eV": -1.6}, "Pb 6p": {"electrons_per_atom": 1.6, "centre_eV": null, "lower_mark_eV": null, "upper_mark_eV": -1.0}, "Si 3p": {"electrons_per_atom": 2.3, "centre_eV": null, "lower_mark_eV": null, "upper_mark_eV": -2.5}, "Se 4p": {"electrons_per_atom": 4.5, "centre_eV": -2.02, "lower_mark_eV": -5.4, "upper_mark_eV": -0.5}}, "shares_within_0.3_eV_of_the_valence_band_top_percent": {"Se 4p": 84, "Pb 6s": 10, "Pb 6p": 3, "Si 3p": 1, "the rest": 2}, "shares_within_0.3_eV_of_the_conduction_band_bottom_percent": {"Pb 6p": 49, "Se 4p": 21, "Si 3p": 6, "Pb 6s": 1, "the rest": 23}, "shares_of_the_highest_filled_state_percent": {"Se 4p": 84, "Pb 6s": 11, "Pb 6p": 2, "the rest": 2}, "shares_of_the_lowest_empty_state_percent": {"Pb 6p": 49, "Se 4p": 21, "Si 3p": 6, "Pb 6s": 1, "the rest": 23}}, "structure": {"cell": {"a": 8.557, "b": 7.135, "c": 13.696, "beta": 108.06}, "sites": [["Pb", "4e", 0.0552, 0.1541, 0.3718], ["Pb", "4e", 0.4422, 0.6469, 0.1347], ["Si", "4e", 0.2023, 0.2422, 0.1438], ["Se", "4e", 0.0701, 0.7386, 0.9457], ["Se", "4e", 0.2543, 0.527, 0.7364], ["Se", "4e", 0.2704, 0.0246, 0.7635], ["Se", "4e", 0.3686, 0.2331, 0.5422]], "relaxed_in": "r²SCAN+rVV10", "starting_structure": "a measured one from the Crystallography Open Database"}, "ground_state": {"method": "r²SCAN+rVV10", "program": "our DFT code", "energy_above_hull_meV_per_atom": 0, "magnetic_order": "none"}, "notes_on_the_results": {"notes": ["Part of Pb 6p lies far down, among the s bands, which pull its lower mark down to −11.6 eV, and can pull its centre too, which comes out at −3.18 eV, so neither is given as a value.", "Part of Si 3p lies far down, among the s bands, which pull its lower mark down to −12.6 eV, and can pull its centre too, which comes out at −6.02 eV, so neither is given as a value.", "The remaining notes are on the crystal's structure and ground state.", "The ground state's band edges weren't searched for again with spin–orbit coupling, so its gap with that may be too wide."]}, "run_times": {"this_property": ["Our DFT code, r²SCAN+rVV10 single point with density of states (28 atoms, 36 k-points, 280-point k-mesh for the density of states): 2.2 min on 16 vCPUs (AMD EPYC)."]}}